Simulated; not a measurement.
{"series": "Capture at the (+3/+2) level of La_Hf in monoclinic HfO₂, alone and with a neighbouring defect", "what_changes": "the neighbour", "about": "These values are gathered from the members' own records, and the series may have further members that aren't given here. A pair of members is compared in the methods that have both. The methods disagree on it if two put it in opposite orders, each by more than any stated margin, and it's otherwise too close to tell if one is within that margin. Signs are counted likewise. A percentage is null where the mean size is within the margin. Agreement between methods doesn't show that they're right.", "quantities": [{"quantity": "the level above the valence band, in eV", "methods_and_checks": ["DFT, in supercells of 120 to 224 sites, with the screened hybrid HSE06, r²SCAN with 1/ε∞ of exact exchange (DD-r²SCAN), the middle-range hybrid HISS and plain r²SCAN. Each has its own band edges and its own curves, along the line between the two charges' minima. A small v is a vacancy. HSE06's levels passed their lab check, missing 55 measured ones, mostly in Si, Ge and GaN, by 0.13 eV on average (10% of the gap), while HISS's and r²SCAN's failed it. HSE06's differences within a host missed by 0.14 eV, nearly their own mean size, its only three in oxides were about 0.4 eV too shallow, and no gate oxide or silicon nitride was checked."], "members": [{"member": "C_O–La_Hf", "note": "It lies on site 2 of O's 2 kinds (3 Hf at a mean 2.08 Å in the crystal). Its own record has further notes. In C_O–La_Hf(+3), C has left its site. In C_O–La_Hf(+2), C has left its site.", "HSE06": 3.05, "DD-r²SCAN": 3.39, "HISS": 3.57, "r²SCAN": 2.19}, {"member": "La_Hf–S_O", "note": "It lies on site 2 of O's 2 kinds (3 Hf at a mean 2.08 Å in the crystal). +2 is never the stable charge. Its own record has further notes. In La_Hf–S_O(+3), S has left its site. In La_Hf–S_O(+2), S has left its site. The search for starts, in HSE06 or r²SCAN, met a state well under its own lowest La_Hf–S_O(+3), at this charge or another, in which the host had rearranged further or another defect had formed. That state wasn't taken as a start.", "HSE06": 2.22, "DD-r²SCAN": 2.55, "HISS": 2.79, "r²SCAN": 1.3}], "agreement": {"margin": 0.03, "all methods": {"on_each_member's_sign": {"agree": 2, "disagree": 0}, "on_each_pair's_order": {"agree": 1, "disagree": 0}}, "DD-r²SCAN against HSE06": {"on_each_member's_sign": {"agree": 2, "disagree": 0}, "on_each_pair's_order": {"agree": 1, "disagree": 0}, "mean_difference": 0.335, "mean_absolute_difference_as_percent_of_the_mean_size": 12.7, "mean_absolute_difference_in_changes_between_members_as_percent_of_their_mean_size": 1.2}, "HISS against HSE06": {"on_each_member's_sign": {"agree": 2, "disagree": 0}, "on_each_pair's_order": {"agree": 1, "disagree": 0}, "mean_difference": 0.545, "mean_absolute_difference_as_percent_of_the_mean_size": 20.7, "mean_absolute_difference_in_changes_between_members_as_percent_of_their_mean_size": 6.0}, "r²SCAN against HSE06": {"on_each_member's_sign": {"agree": 2, "disagree": 0}, "on_each_pair's_order": {"agree": 1, "disagree": 0}, "mean_difference": -0.89, "mean_absolute_difference_as_percent_of_the_mean_size": 33.8, "mean_absolute_difference_in_changes_between_members_as_percent_of_their_mean_size": 7.2}}}, {"quantity": "the mean of the two charges' relaxation energies, in eV", "methods_and_checks": ["DFT, in supercells of 120 to 224 sites, with the screened hybrid HSE06, r²SCAN with 1/ε∞ of exact exchange (DD-r²SCAN), the middle-range hybrid HISS and plain r²SCAN. Each has its own band edges and its own curves, along the line between the two charges' minima. A small v is a vacancy. These missed their lab check: 20 in HSE06, mostly in GaN, were too large by 0.17 eV on average (53% of their mean), as an offset and not a factor, though changes within a host were good to 28%."], "members": [{"member": "C_O–La_Hf", "note": "It lies on site 2 of O's 2 kinds (3 Hf at a mean 2.08 Å in the crystal). Its own record has further notes. In C_O–La_Hf(+3), C has left its site. In C_O–La_Hf(+2), C has left its site.", "HSE06": 1.41, "DD-r²SCAN": 1.49, "HISS": 1.54, "r²SCAN": 1.33}, {"member": "La_Hf–S_O", "note": "It lies on site 2 of O's 2 kinds (3 Hf at a mean 2.08 Å in the crystal). +2 is never the stable charge. Its own record has further notes. In La_Hf–S_O(+3), S has left its site. In La_Hf–S_O(+2), S has left its site.", "HSE06": 1.97, "DD-r²SCAN": 2.05, "HISS": 2.16, "r²SCAN": 1.79}], "agreement": {"margin": 0.03, "all methods": {"on_each_member's_sign": {"agree": 2, "disagree": 0}, "on_each_pair's_order": {"agree": 1, "disagree": 0}}, "DD-r²SCAN against HSE06": {"on_each_member's_sign": {"agree": 2, "disagree": 0}, "on_each_pair's_order": {"agree": 1, "disagree": 0}, "mean_difference": 0.08, "mean_absolute_difference_as_percent_of_the_mean_size": 4.7, "mean_absolute_difference_in_changes_between_members_as_percent_of_their_mean_size": 0.0}, "HISS against HSE06": {"on_each_member's_sign": {"agree": 2, "disagree": 0}, "on_each_pair's_order": {"agree": 1, "disagree": 0}, "mean_difference": 0.16, "mean_absolute_difference_as_percent_of_the_mean_size": 9.5, "mean_absolute_difference_in_changes_between_members_as_percent_of_their_mean_size": 10.7}, "r²SCAN against HSE06": {"on_each_member's_sign": {"agree": 2, "disagree": 0}, "on_each_pair's_order": {"agree": 1, "disagree": 0}, "mean_difference": -0.13, "mean_absolute_difference_as_percent_of_the_mean_size": 7.7, "mean_absolute_difference_in_changes_between_members_as_percent_of_their_mean_size": 17.9}}}, {"quantity": "the classical barrier to capturing an electron, in eV, where the level is in the gap and the curves give one under 2.5", "methods_and_checks": ["DFT, in supercells of 120 to 224 sites, with the screened hybrid HSE06, r²SCAN with 1/ε∞ of exact exchange (DD-r²SCAN), the middle-range hybrid HISS and plain r²SCAN. Each has its own band edges and its own curves, along the line between the two charges' minima. A small v is a vacancy. These missed their lab check: half of 16 in HSE06 were 0.12 to 2.3 eV where the measured activation energy is under 0.09, so a high one doesn't show that the real capture is slow."], "members": [{"member": "C_O–La_Hf", "note": "It lies on site 2 of O's 2 kinds (3 Hf at a mean 2.08 Å in the crystal). Its own record has further notes. In C_O–La_Hf(+3), C has left its site. In C_O–La_Hf(+2), C has left its site. HSE06's, HISS's and r²SCAN's rest on an extended curve."}, {"member": "La_Hf–S_O", "note": "It lies on site 2 of O's 2 kinds (3 Hf at a mean 2.08 Å in the crystal). +2 is never the stable charge. Its own record has further notes. In La_Hf–S_O(+3), S has left its site. In La_Hf–S_O(+2), S has left its site. In HSE06, HISS and r²SCAN the carrier moves to other atoms on the way to the conduction band, and the curves follow it."}]}, {"quantity": "the classical barrier to capturing a hole, in eV, where the level is in the gap and the curves give one under 2.5", "methods_and_checks": ["DFT, in supercells of 120 to 224 sites, with the screened hybrid HSE06, r²SCAN with 1/ε∞ of exact exchange (DD-r²SCAN), the middle-range hybrid HISS and plain r²SCAN. Each has its own band edges and its own curves, along the line between the two charges' minima. A small v is a vacancy. These missed their lab check: half of 16 in HSE06 were 0.12 to 2.3 eV where the measured activation energy is under 0.09, so a high one doesn't show that the real capture is slow."], "members": [{"member": "C_O–La_Hf", "note": "It lies on site 2 of O's 2 kinds (3 Hf at a mean 2.08 Å in the crystal). Its own record has further notes. In C_O–La_Hf(+3), C has left its site. In C_O–La_Hf(+2), C has left its site."}, {"member": "La_Hf–S_O", "note": "It lies on site 2 of O's 2 kinds (3 Hf at a mean 2.08 Å in the crystal). +2 is never the stable charge. Its own record has further notes. In La_Hf–S_O(+3), S has left its site. In La_Hf–S_O(+2), S has left its site.", "HSE06": 0.0, "DD-r²SCAN": 0.06, "HISS": 0.08, "r²SCAN": 0.09}]}]}